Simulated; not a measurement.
{"formula": "MnSO4", "space_group": "Cmcm", "property": "relaxed structure and ground state", "method": {"name": "SCAN", "program": "VASP 6.6.1", "in_general": "The crystal is relaxed with density functional theory in VASP, a plane-wave PAW code, using SCAN, a meta-GGA functional, with spin. DFT starts from a learned potential's guess (PET-MAD or PET-OMat) where that lies near the starting structure, and from the starting structure too where the guess goes far. A few collinear magnetic orders are tried wherever a moment survives, and the relaxation keeps the starting symmetry unless such an order lowers it. All this is at 0 K, for perfectly ordered crystals, without zero-point energy, spin–orbit coupling, a Hubbard U or long-range dispersion forces. VASP gives the energies, forces and stresses, and our own optimiser moves the atoms and the cell, with the stress corrected for the finite cutoff."}, "caution": "Some of these results are doubtful; see the notes after them.", "values": {"volume_Å3_per_atom": 11.94, "density_g_per_cm3": 3.5, "formation_energy_eV_per_atom": -1.734, "band_gap_eV": 3.65, "least_direct_gap_eV": 3.7, "magnetic_order": "antiferromagnetic", "net_spin_moment_μB_per_formula_unit": 0.0, "largest_atomic_spin_moment_μB": 4.2}, "structure": {"cell": {"a": 5.265, "b": 8.027, "c": 6.778}, "sites": [["Mn", "4a", 0, 0, 0], ["S", "4c", 0, 0.3538, 0.25], ["O", "8f", 0, 0.2541, 0.0702], ["O", "8g", 0.2307, 0.4627, 0.25]], "relaxed_in": "SCAN", "starting_structure": "a measured one from the Crystallography Open Database", "before_relaxation": {"space_group": "Cmcm", "cell": {"a": 5.267, "b": 8.046, "c": 6.848}, "sites": [["Mn", "4a", 0, 0, 0], ["S", "4c", 0, 0.35, 0.25], ["O", "8f", 0, 0.25, 0.058], ["O", "8g", 0.25, 0.469, 0.25]]}}, "measured": ["Measured at an unlisted temperature: a = 5.267 Å, b = 8.046 Å and c = 6.848 Å (Neues Jahrbuch für Mineralogie. Monatshefte, page 210, 1958; COD 1538523). The relaxed volume is 1.3% smaller. In the measured cell, the relaxed fractional coordinates put every atom within 0.12 Å of its measured place. One S atom's 4 nearest O in the measured crystal lie at a mean of 1.58 Å, and in the relaxed one the same atoms lie at a mean of 1.48 Å. Either the calculation or the measurement may be at fault, since published coordinates are often much less sure than the cell."], "notes_on_the_results": {"notes": ["Relaxed MnSO₄: space group Cmcm, 12 atoms in the primitive cell, 11.94 Å³ per atom, 3.50 g/cm³", "Neighbours: Mn has 6 O (2 at 2.09 and 4 at 2.23 Å) [MnO₆ octahedron, angles 79 to 101°]. S has 4 O (2 at 1.46 and 2 at 1.50 Å). O1 has 1 S at 1.46 Å and 1 Mn at 2.09 Å (S–O–Mn 136°). O2 has 1 S at 1.50 Å and 2 Mn at 2.23 Å. The shortest Mn–Mn distance is 3.39 Å.", "Formation energy: −1.734 eV per atom, from antiferromagnetic δ-Mn (space group Im-3m, not its usual form), orthorhombic S₈ (space group Fddd) and O₂ molecules.", "Magnetism: antiferromagnetic, with no net moment. Spins are opposed in all of the Mn–Mn pairs at 3.39 Å and in none at 4.80 Å. The spins form alternating (001) layers, 3.4 Å apart. The moments within atomic spheres, whose radii are about 0.4 of each atom's shortest bond and so grow with it, are Mn ±4.20 μB.", "This is the lowest state found from nine collinear starts. On the structure relaxed from parallel spins, rougher runs with fewer k-points give the states these energies in meV per Mn, by the share of Mn–Mn pairs that are opposed: all at 3.39 Å and half at 4.80 Å, −10.0; this order (all at 3.39 Å and none at 4.80 Å), −9.9; half at 3.39 Å and half at 4.80 Å, −9.7; none at 3.39 Å and all at 4.80 Å, −8.2; parallel, 0. With the full k-points, and relaxed only where that promised a gain, this state lies 10.0 meV per Mn below parallel spins. Relaxing this order promised next to no gain, so its structure is the one to which the parallel start relaxed. The order that is lowest in the list has no final run to set against this one, so the pattern of the opposed spins is in doubt. In the rougher runs, another order has nearly this one's energy, and a gap in SCAN that is about 0.7 eV narrower. The list leaves out further states, from −7.5 up.", "Band gap (SCAN): 3.65 eV, indirect, from the zone-boundary point k = (0.5, 0.5, 0.5) to the zone-boundary point k = (0, 1, 0.5). The least direct gap is 3.70 eV, at the zone-boundary point k = (0, 1, 0.5). Here k is in the reciprocal axes of the conventional cell."], "on_the_method": {"caveats": ["Relaxing this order promised next to no gain, so its structure is the one to which the parallel start relaxed. The order that is lowest in the list has no final run to set against this one, so the pattern of the opposed spins is in doubt."]}}, "run_times": {"this_calculation": ["VASP, SCAN single point, 10 runs (spin-polarised, light settings): from 2.9 min (12 atoms, 32 k-points) to 12 min (24 atoms, 16 k-points) on 4 vCPUs, summing to 83 min.", "VASP, SCAN single point, 2 runs (12 atoms, 144 k-points, spin-polarised): 4.0 to 4.5 min each on 16 vCPUs (AMD EPYC).", "The learned potential PET-OMat, finite-difference Hessian to precondition DFT's relaxation (12 atoms): 12 s on 4 vCPUs (AMD EPYC).", "VASP, SCAN relaxation (12 atoms, 45 k-points, spin-polarised, 3 steps): 5.8 min on 16 vCPUs (AMD EPYC).", "VASP, SCAN single point with band energies (12 atoms, 144 k-points, bands at 204 k-points, spin-polarised): 12 min on 16 vCPUs (Intel Xeon).", "Together these used 13 vCPU-hours."]}}